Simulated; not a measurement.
{"formula": "RbLiNpO3", "space_group": "Cmcm", "property": "relaxed structure and formation energy", "method": {"name": "r²SCAN", "program": "dft", "known_error": "On compounds of Pa to Cm in our tests, with or without rVV10, it missed over 50 measured formation enthalpies by 0.07 to 0.08 eV per atom and 147 volumes by 2.2% on average."}, "notes": ["A learned potential took the relaxation's first steps, and DFT finished it. No distortion of lower symmetry was looked for, except any that an order of spins or orbitals brings, so the crystal may be unstable against one.", "The values with spin–orbit coupling rest on a further run, with no atom moved and the spins started along c. All the others leave it out. With Pa to Cm we haven't tested the coupling's effect on the formation energy against measurement, and it can differ much between functionals and between programs.", "The hull is built from a list of measured and predicted phases of these elements, in the same method. Most of those were relaxed by a learned potential and then loosely by DFT, which in a few left the potential's cell as it was.", "In our tests the cohesive energies of Th to Cm missed by up to 1 eV per atom.", "A label such as O1 counts that element's sites, in the structure's order.", "The formation energy is relative to bcc Rb, bcc Li, α-Np and O₂ molecules.", "Our list of phases has no other structure of this formula, so none was compared.", "A partly filled 5f shell has several states in r²SCAN, and a calculation can end in one that is up to 0.1 eV per atom above the lowest, with another gap and another ranking of the magnetic orders.", "The moments on neptunium are the spins alone, without the orbital moment, which opposes the spin and is usually as large or larger. The real moments on neptunium, and their order, may be quite different, or they may vanish.", "Neptunium has no stable isotope, so this crystal is radioactive.", "With spin–orbit coupling a gap in r²SCAN is usually too narrow, so it needn't be nearer the real one than the gap without.", "r²SCAN can choose the wrong magnetic order, or give one to a crystal that really has none."], "caution": "Some of these results are doubtful; see the notes after them.", "structure": {"cell": {"a": 3.538, "b": 12.301, "c": 8.974}, "sites": [["Rb", "4c", 0, 0.2663, 0.25], ["Li", "4c", 0, 0.5444, 0.25], ["Np", "4a", 0, 0, 0], ["O", "4c", 0, 0.966, 0.25], ["O", "8f", 0, 0.3943, 0.5559]], "relaxed_in": "r²SCAN", "before_relaxation": {"source": "a calculated one from the Alexandria database", "space_group": "Cmcm", "cell": {"a": 3.546, "b": 12.579, "c": 8.932}, "sites": [["Rb", "4c", 0, 0.2695, 0.25], ["Li", "4c", 0, 0.5452, 0.25], ["Np", "4a", 0, 0, 0], ["O", "4c", 0, 0.9674, 0.25], ["O", "8f", 0, 0.3958, 0.5507]]}}, "values": {"formation_energy_eV_per_atom": -2.695, "energy_above_hull_meV_per_atom": 0, "cohesive_energy_eV_per_atom": 5.23, "band_gap_eV": 1.11, "gap_is_direct": false, "least_direct_gap_eV": 1.18, "density_g_per_cm3": 6.42, "volume_Å3_per_atom": 16.27, "magnetic_order": "ferromagnetic", "kind_of_order_is_decided_in_this_method": false, "net_moment_μB_per_formula_unit": 3.0, "formation_energy_with_spin_orbit_eV_per_atom": -2.694, "band_gap_with_spin_orbit_eV": 1.0, "dimensions_of_bonding": 3, "is_polar": false, "nearest_neighbours_Å": {"Li–O": 1.9, "Np–O": 2.25, "Rb–O": 3.03}, "neighbours": {"Rb": "8 O (2 at 3.03, 2 at 3.16 and 4 at 3.17 Å) [1 more O at 3.69 Å]", "Li": "4 O (2 at 1.90 and 2 at 2.01 Å) [LiO₄, with angles of 101, 123 and 133°]", "Np": "6 O (4 at 2.25 and 2 at 2.28 Å) [NpO₆ octahedron, angles 76 to 104°]", "O1": "2 Li at 2.01 Å (123° apart), 2 Np at 2.28 Å and 2 Rb at 3.03 Å", "O2": "1 Li at 1.90 Å, 2 Np at 2.25 Å and 3 Rb (1 at 3.16 and 2 at 3.17 Å)"}, "shortest_distances_of_other_pairs_Å": {"Li–Np": 2.91, "Rb–Li": 3.25, "Rb–Rb": 3.54, "Li–Li": 3.54, "Np–Np": 3.54, "Rb–Np": 3.97}, "lowest_mixture_of_other_formulas": [{"formula": "RbLi6NpO6", "space_group": "R-3m", "share_of_atoms": 0.389, "formation_energy_eV_per_atom": -2.394, "structure_is_by_analogy": true}, {"formula": "NpO2", "space_group": "Fm-3m", "share_of_atoms": 0.361, "formation_energy_eV_per_atom": -3.689, "structure_is_from": "the Materials Project"}, {"formula": "Rb5NpO5", "space_group": "C2/m", "share_of_atoms": 0.204, "formation_energy_eV_per_atom": -2.091, "structure_is_from": "Alexandria"}, {"formula": "Rb", "share_of_atoms": 0.046}], "energy_above_that_mixture_meV_per_atom": -6}, "notes_on_the_results": {"notes": ["Through its 4 O, Li shares edges with 4 Np, and corners with 2 Li (Li–O–Li 123°). Through its 6 O, Np shares edges with 4 Li and 2 Np, and corners with 2 Np (Np–O–Np 159°). That count leaves out Rb.", "The magnetic order is undecided, since the lowest states are too close to rank with confidence.", "The band gap is indirect, from the zone-boundary point k = (0, 1, 0) to a point near k = (0.37, 0, 0). Both edges of the gap belong to the majority spin. The least direct gap within one spin lies at a point near k = (0.39, 0.17, 0). r²SCAN puts the filled 5f levels of neptunium too high and the empty ones too low, so the real gap may be much wider than r²SCAN's, as it was by 1.5 to 2 eV in our tests of three dioxides. Here k is in the reciprocal axes of the conventional cell."]}, "run_times": {"relaxation_and_ground_state": ["The learned potential PET-OMat, first guess at the structure, which DFT may not use (12 atoms): 7 s on 4 vCPUs (Intel Xeon).", "r²SCAN single point, 11 runs: from 13 s (12 atoms, 81 k-points, light settings) to 2.3 min (24 atoms, 40 k-points, spin-polarised, light settings) on 4 vCPUs (Intel Xeon), summing to 10 min.", "r²SCAN single point, 9 runs (spin-polarised): from 12 s (24 atoms, 40 k-points, light settings) to 3.1 min (24 atoms, 160 k-points) on 16 vCPUs, summing to 11 min.", "r²SCAN relaxation (12 atoms, 81 k-points, spin-polarised, 7 steps): 79 s on 16 vCPUs (Intel Xeon).", "r²SCAN single point with band energies, 2 runs (12 atoms, 320 k-points, spin-polarised): 51 s (bands at 83 k-points) and 63 s (bands at 42 k-points) on 16 vCPUs (Intel Xeon).", "r²SCAN single point with band energies (12 atoms, 48 k-points, bands at 17 k-points, spin-polarised): 42 s on 4 vCPUs (Intel Xeon).", "r²SCAN+SOC single point with band energies, 2 runs (12 atoms, 48 k-points): 30 s (bands at 17 k-points) and 97 s (with a search for the band edges over many further k-points) on 16 vCPUs (AMD EPYC).", "Together these used 5.0 vCPU-hours."]}}